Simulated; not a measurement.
{"formula": "Si2ON2", "space_group": "Cmc2_1", "property": "point defect", "of": {"defect": "P on Si's site"}, "method": {"name": "r²SCAN supercell at one k-point, searched from several starting structures in PBEsol, corrected for its size, and set against HSE06's band edges, with the energies of the states that are stable or nearly so from a larger supercell of 160 atoms", "program": "VASP 6.6.1, with our DFT code for the band edges and the permittivity, and pydefect 0.10.1 for the correction", "known_error": "Twenty donors' levels were 0.15 eV from measured ones on average, but the seven deeper than 0.1 eV were 0.4 off and the worst 1.4; formation energies were 0.5 eV off for Schottky and Frenkel pairs, nearly all in halides, and a like calculation of neutral oxygen vacancies was 0.8 eV off; those tests had no larger supercell."}, "notes": ["Charges from +1 to −1 were calculated, in a supercell of 80 atoms whose images lie 10.5 Å apart. There, at one mean-value k-point, away from Γ, VASP relaxed 14 defect structures with PBEsol, and then, with r²SCAN, the best at each charge that the defect held. A relaxation stops, often at its first step in the second functional, once it is predicted to gain under 4 meV more in the first or 8 meV in the second, and that gain is counted. One that runs out of steps may have up to 50 meV left. The size correction (after Kumagai and Oba) uses a static permittivity of 5.3 to 6.4 by axis.", "The remaining notes are on the crystal's structure and ground state.", "The gap in r²SCAN is typically 20 to 30% too narrow, by our tests."], "caution": "Some of these results are doubtful; see the notes after them.", "values": {"host_band_gap_eV": 6.61, "stable_charges": [1, -1], "transition_levels": [{"charges": "+1/-1", "above_valence_band_eV": 4.7, "below_conduction_band_eV": 1.91}], "formation_energy_with_fermi_level_at_valence_band_top_eV": {"+1": -2.04, "0": 3.29, "-1": 7.37}, "formation_energy_with_fermi_level_in_mid_gap_eV": 1.27, "growth_for_these_energies": {"favours_the_defect": "most", "chemical_potentials_from_elements_at_0_K_eV": {"P": 0.0, "Si": -1.71}, "in_equilibrium_with": ["N₂ gas at 1000 K and 1 bar", "elemental P", "solid SiO₂ from the Materials Project"]}}, "structure": {"cell": {"a": 8.885, "b": 5.501, "c": 4.856}, "sites": [["Si", "8b", 0.1768, 0.1506, 0], ["O", "4a", 0, 0.2108, 0.0513], ["N", "8b", 0.2183, 0.1241, 0.6552]], "relaxed_in": "r²SCAN", "starting_structure": "a measured one from the Crystallography Open Database"}, "ground_state": {"method": "r²SCAN", "program": "our DFT code", "energy_above_hull_meV_per_atom": 0, "magnetic_order": "none"}, "notes_on_the_results": {"notes": ["Aligned by the mean electrostatic potential, HSE06's valence-band top lies 0.71 eV below r²SCAN's, and its conduction-band bottom 0.27 eV above r²SCAN's, whose gap is 5.63 eV with the supercell's settings. Unless it is said below, a deep level stays put while those edges move, so its depth changes by that edge's shift.", "With r²SCAN, VASP also relaxed the states that are stable or nearly so in a larger supercell, of 160 atoms whose images lie 13.2 Å apart, and corrected them likewise. That changed their energies by −0.03 eV at +1, +0.06 eV at 0 and −0.03 eV at −1. The results include those changes, while the structures and any other state's energy are the first cell's. Counting from the valence-band top, the first cell alone gave (+1/−1) at 4.70 eV.", "The level (+1/−1) takes more than one electron at once (negative U), and there the charge 0 lies 0.62 eV higher.", "At a charge of +1, it has 1 O at 1.56 Å and 3 N at 1.64 Å, where Si had 1 O at 1.62 Å and 3 N at 1.72 Å. At a charge of −1, it has 1 O at 1.60 Å and 2 N at 1.75 to 1.77 Å, where Si had 1 O at 1.62 Å and 3 N at 1.72 Å, and lies 1.2 Å off the site.", "N₂ and O₂ are taken as no richer than at 1000 K and 1 bar, and all else is at 0 K. With the Fermi level less than 2.04 eV above the valence-band top its energy is below zero, so it would form until it had pushed the Fermi level back.", "Only the nearest neighbours are listed, so longer bonds may be left out. HSE06 often makes so wide a gap too narrow, by a few tenths of an eV or, in the widest, by over 2 eV, so levels may lie further from one edge or both than is given, and one just inside the true gap may be missed. The edges' error also passes into the formation energies of charged states, and of those with a shallow or localised carrier."]}, "run_times": {"this_property": ["Our DFT code, r²SCAN single point (10 atoms, 72 k-points): 4 s on 4 vCPUs (AMD EPYC).", "Our DFT code, HSE06 single point with band energies (10 atoms, 60 k-points, bands at 2 k-points): 28 s on 16 vCPUs (AMD EPYC).", "Our DFT code, r²SCAN single point with band energies (10 atoms, 180 k-points, bands at 4 k-points): 5 s on 4 vCPUs (AMD EPYC).", "Our DFT code, r²SCAN DFPT Γ-point phonons, permittivity and Born charges with their ground state (10 atoms, 72 k-points, further k-points of its own for the field's response): 14 s on 16 vCPUs (AMD EPYC).", "pydefect, finite-size charge corrections, 15 runs: 2 to 3 s each on 4 vCPUs (Intel Xeon), summing to 31 s.", "Its runs, timed or not, include those on the perfect crystal, and any on an element, but not those behind its hull of competing phases."]}}